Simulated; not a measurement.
{"formula": "Ba2Sr3Ga2", "space_group": "C2/m", "property": "relaxed structure and formation energy", "method": {"name": "r²SCAN", "program": "dft", "known_error": "On alloys and other crystals with few anions or none in our tests, it missed measured formation enthalpies by 0.05 eV per atom and volumes by 1.5% on average. Its competing phases and elements may have used any of our builds. Put on one zero, their energies agreed within 0.13 meV per atom in nine of ten, but about one magnetic run in fifty ended in another state."}, "notes": ["A learned potential took the relaxation's first steps, and DFT finished it. No distortion of lower symmetry was looked for, except any that an order of spins or orbitals brings, so the crystal may be unstable against one.", "The hull is built from a list of measured and predicted phases of these elements, in the same method. Most of those were relaxed by a learned potential and then loosely by DFT, which in a few left the potential's cell as it was.", "The states at the Fermi level are averaged over about 0.1 eV.", "A label such as Sr1 counts that element's sites, in the structure's order.", "The formation energy is relative to bcc Ba, fcc Sr (ferromagnetic in r²SCAN, unlike the real metal; the moments lower that metal by about 8 meV per Sr atom) and α-Ga.", "Our list of phases has no other structure of this formula, so none was compared."], "caution": "Some of these results are doubtful; see the notes after them.", "structure": {"cell": {"a": 14.972, "b": 4.295, "c": 10.389, "beta": 115.14}, "sites": [["Ba", "4i", 0.3359, 0, 0.1921], ["Sr", "2a", 0, 0, 0], ["Sr", "4i", 0.1248, 0, 0.4285], ["Ga", "4i", 0.3273, 0, 0.7772]], "relaxed_in": "r²SCAN", "before_relaxation": {"source": "a calculated one from the Alexandria database", "space_group": "C2/m", "cell": {"a": 15.021, "b": 4.242, "c": 10.542, "beta": 116.24}, "sites": [["Ba", "4i", 0.3365, 0, 0.1904], ["Sr", "2a", 0, 0, 0], ["Sr", "4i", 0.124, 0, 0.4329], ["Ga", "4i", 0.3259, 0, 0.7731]]}}, "values": {"formation_energy_eV_per_atom": -0.247, "energy_above_hull_meV_per_atom": 55, "cohesive_energy_eV_per_atom": 2.41, "band_gap_eV": 0.0, "states_at_fermi_level_per_eV_per_atom": 0.66, "unenhanced_sommerfeld_coefficient_mJ_per_K2_per_mol_of_atoms": 1.55, "density_g_per_cm3": 3.72, "volume_Å3_per_atom": 43.2, "magnetic_order": "ferromagnetic", "kind_of_order_is_decided_in_this_method": false, "net_moment_μB_per_formula_unit": 0.32, "dimensions_of_bonding": 3, "is_polar": false, "nearest_neighbours_Å": {"Sr–Ga": 3.32, "Ba–Ga": 3.37}, "neighbours": {"Ba": "3 Ga (2 at 3.37 and 1 at 4.26 Å, the nearest two 79° apart), 4 Ba (2 at 4.29 and 2 at 4.30 Å) and 4 Sr (2 at 4.30 and 2 at 4.34 Å)", "Sr1": "4 Ga at 3.40 Å, 4 Sr (2 at 4.03 and 2 at 4.30 Å) and 4 Ba at 4.34 Å", "Sr2": "3 Ga (2 at 3.32 and 1 at 3.60 Å), 5 Sr (2 at 4.02, 1 at 4.03 and 2 at 4.30 Å) and 2 Ba at 4.30 Å", "Ga": "5 Sr (2 at 3.32, 2 at 3.40 and 1 at 3.60 Å) and 3 Ba (2 at 3.37 and 1 at 4.26 Å)"}, "lowest_mixture_of_other_formulas": [{"formula": "Sr8Ga7", "space_group": "P2_13", "share_of_atoms": 0.612, "formation_energy_eV_per_atom": -0.481, "structure_is_from": "the Materials Project"}, {"formula": "Ba13Sr2", "space_group": "P-1", "share_of_atoms": 0.326, "formation_energy_eV_per_atom": -0.022, "structure_is_from": "Alexandria"}, {"formula": "BaSr17", "space_group": "C2/m", "share_of_atoms": 0.062, "formation_energy_eV_per_atom": -0.006, "structure_is_by_analogy": true}], "energy_above_that_mixture_meV_per_atom": 55}, "notes_on_the_results": {"notes": ["The magnetic order is undecided, since a rougher run with opposed spins, which are slight within the atomic spheres, ended near or below parallel spins and wasn't followed up. DFT often gives a metal weak moments that the real one lacks, so this one's may not be real."]}, "run_times": {"relaxation_and_ground_state": ["The learned potential PET-MAD, first guess at the structure, which DFT may not use (7 atoms): 16 s on 4 vCPUs (AMD EPYC).", "r²SCAN single point, 8 runs (7 atoms): from 14 s (108 k-points, light settings) to 74 s (108 k-points, spin-polarised, light settings) on 4 vCPUs (AMD EPYC), summing to 5.0 min.", "r²SCAN single point, 10 runs (spin-polarised, light settings): from 12 s (7 atoms, 144 k-points) to 2.4 min (28 atoms, 36 k-points) on 16 vCPUs (AMD EPYC), summing to 5.3 min.", "r²SCAN relaxation, 6 runs: from 15 s (7 atoms, 144 k-points, 6 steps) to 1.9 min (14 atoms, 80 k-points, spin-polarised, 5 steps) on 16 vCPUs (AMD EPYC), summing to 5.4 min.", "r²SCAN single point with band energies (7 atoms, 288 k-points, bands at 232 k-points, spin-polarised): 52 s on 16 vCPUs (AMD EPYC).", "Together these used 3.4 vCPU-hours."]}}